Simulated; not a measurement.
{"formula": "Ba2PdH4", "space_group": "Pnma", "property": "elastic stiffness", "method": {"name": "r²SCAN, from the stresses under strains of about 1% with the atoms relaxed, at 0 K", "program": "dft", "known_error": "In our tests of r²SCAN on semiconductors and insulators without moments, the bulk modulus was typically 6% from the measured one (167 crystals), and the shear modulus 4%, mostly too high (57)."}, "notes": ["The constants are the independent ones, in Voigt's notation, with x along a and y in the plane of a and b.", "The first three moduli are a polycrystal's, as Hill's means of Reuss's and Voigt's bounds, and they give the sound speeds and the Debye temperature. The hydrostatic bulk modulus is a single crystal's, in the limit of zero pressure. The minimum conductivity is Cahill's estimate of what vibrations alone would carry in the same solid fully disordered, at high temperature, and isn't the crystal's.", "An elastically stable crystal can still have unstable vibrations.", "The remaining notes are on the crystal's structure and ground state.", "The gap in r²SCAN is typically 20 to 30% too narrow, by our tests."], "structure": {"cell": {"a": 8.052, "b": 5.775, "c": 10.183}, "sites": [["Ba", "4c", 0.0131, 0.25, 0.1668], ["Ba", "4c", 0.3539, 0.25, 0.9034], ["Pd", "4c", 0.259, 0.25, 0.5804], ["H", "4c", 0.1715, 0.25, 0.4196], ["H", "4c", 0.4764, 0.25, 0.6112], ["H", "8d", 0.1787, 0.5048, 0.6561]], "relaxed_in": "r²SCAN", "starting_structure": "a calculated one from the Materials Project"}, "values": {"bulk_modulus_GPa": 40.6, "shear_modulus_GPa": 23.4, "young_modulus_GPa": 58.9, "poisson_ratio": 0.26, "elastically_stable": true, "elastic_constants_GPa": {"C11": 68.2, "C12": 23.2, "C13": 25.6, "C22": 76.7, "C23": 24.8, "C33": 73.7, "C44": 24.9, "C55": 20.3, "C66": 24.0}, "density_g_per_cm3": 5.4, "hydrostatic_bulk_modulus_GPa": 40.6, "bulk_modulus_bounds_GPa": [40.6, 40.6], "shear_modulus_bounds_GPa": [23.3, 23.5], "universal_anisotropy_index": 0.04, "bulk_over_shear_modulus": 1.73, "young_moduli_along_x_y_z_GPa": [56.2, 64.8, 60.3], "linear_compressibilities_along_x_y_z_per_TPa": [9.09, 7.77, 7.8], "longitudinal_sound_speed_km_per_s": 3.65, "transverse_sound_speed_km_per_s": 2.08, "mean_sound_speed_km_per_s": 2.31, "debye_temperature_K": 268, "minimum_lattice_thermal_conductivity_W_per_m_K": 0.66}, "ground_state": {"method": "r²SCAN", "program": "dft", "energy_above_hull_meV_per_atom": 0, "magnetic_order": "none"}, "run_times": {"this_property": ["r²SCAN relaxation in a fixed cell for the elastic constants, 7 runs (28 atoms, 54 k-points): from 9 s (1 step) to 23 s (4 steps) on 16 vCPUs (AMD EPYC), summing to 2.2 min."]}}